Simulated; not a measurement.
{"formula": "Rh2PdSn4", "space_group": "R-3m", "property": "optical response and colour of a metal", "method": {"name": "r²SCAN", "program": "dft", "known_error": "In our tests on 21 metals, its reflectance near 633 nm missed the measured one by 4 percentage points in the median, but by 19 to 28 in copper, TiN and AuAl₂, and in an earlier test by 38 in VN."}, "notes": ["The spectrum is that of independent particles, without local fields or spin–orbit coupling. The free electrons' damping isn't calculated, but taken as 0.1 eV. The transitions between bands are smeared by 0.1 eV, and their lifetimes, which would smooth peaks and dips, are left out.", "A reflectance is a flat surface's at normal incidence, and the colour is that of its mirror reflection in daylight. They and ε are means over polarisations. The film is free-standing and has that mean ε, and the sunlight is AM1.5G. The sphere is far smaller than the wavelength, and a value for a range is a mean over photon energy. The dip is the lowest clear local minimum from 390 to 750 nm, and its place is only rough.", "The lowest plasmon is taken as the first energy at which ε₁ rises through zero with an ε₂ under 2, or under 5 if that zero is sharp. The strongest peak of energy loss can lie far higher. Over 8 eV ε₁ often grazes zero, so the plasmon can be many eV wide, and another zero could have counted. Its energy hasn't been tested against measurement."], "structure": {"cell": {"a": 4.164, "c": 28.471}, "sites": [["Rh", "6c", 0, 0, 0.0976], ["Pd", "3a", 0, 0, 0], ["Sn", "6c", 0, 0, 0.1982], ["Sn", "6c", 0, 0, 0.3824]], "relaxed_in": "r²SCAN", "starting_structure": "a calculated one from the Alexandria database"}, "values": {"unscreened_plasma_energy_of_free_electrons_eV": 5.76, "least_unscreened_plasma_energy_over_polarisations_eV": 3.92, "polarisation_of_plasmon_and_onset": "across c", "lowest_plasmon_eV": 14.8, "interband_onset_eV": null, "reflectance_percent": {"450 nm": 53, "550 nm": 49, "633 nm": 50, "650 nm": 51}, "permittivity_at_633_nm": {"ε1": -0.5, "ε2": 13}, "dip_in_reflectance": {"wavelength_nm": 560, "reflectance_percent": 48}, "interband_ε2": {"0.5 eV": 50, "0.75 eV": 44, "1 eV": 24, "1.25 eV": 16, "1.5 eV": 14, "2 eV": 13, "3 eV": 14, "5 eV": 8.1}, "plasmonic_quality_−ε1/ε2_at_633_nm": 0.04, "colour_CIELAB": {"L*": 76, "a*": 2, "b*": -3, "C*": 4}, "sunlight_absorbed_by_an_opaque_piece_percent": 39, "daylight_through_a_10_nm_film_percent": 30, "width_of_hyperbolic_range_eV": 0.0, "absorption_of_a_small_sphere_in_water_um2_per_um3": {"400 to 700 nm": 15, "700 to 1350 nm": 6.8}, "mean_interband_ε2_from_800_to_2500_nm": 29}, "ground_state": {"method": "r²SCAN", "program": "dft", "energy_above_hull_meV_per_atom": 44, "magnetic_order": "none"}, "notes_on_the_results": {"notes": ["The free electrons' plasma energy is 5.76 eV (6.5 across c and 3.9 along c). The plasmon is given for light polarised across c, where the crystal conducts best. With the transitions between bands, the lowest plasmon lies at 14.80 eV, where that polarisation's ε₁ rises through zero and ε₂, with the free electrons' part, is 0.99.", "Up to 8 eV, the mean ε₂ of the transitions between bands has a local peak of 16 at 2.6 eV. For light polarised across c, the ε₂ of the transitions between bands is already over 1 at 0.3 eV, the lowest energy that is looked at, so no onset is given. A clear window, in which it stays under 1 just above the plasmon, is looked for only where the plasmon lies under 5 eV.", "At 633 nm, by axis, ε is −4.9 + 15i across c and 8.3 + 11i along c. Depending on the polarisation, it reflects 56% across c and 38% along c, a contrast of 19 points by the unrounded values.", "The absorption of a small sphere of it in water has no strong, clear peak between 0.5 and 5 eV, but rises to 67 μm² per μm³ by 5 eV. The sphere's plasmon needs ε₁ near −3.5 and a small ε₂.", "From 1.37 eV to 4.30 eV, ε₁ is negative for one polarisation and positive for another. But to count as hyperbolic it has to be larger in size than ε₂ in both, and no such range is 0.05 eV wide. Within that stretch it comes nearest at 1.70 eV, where ε is −10 + 15i across c and 5.8 + 8.9i along c."]}, "run_times": {"this_property": ["r²SCAN single point with independent-particle optics (7 atoms, 512 k-points, 113 bands, k·p interpolation between the k-points): 73 s on 4 vCPUs (AMD EPYC)."]}}